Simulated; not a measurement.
{"formula": "YNi4Rh", "space_group": "F-43m", "property": "relaxed structure and formation energy", "method": {"name": "r²SCAN", "program": "dft", "known_error": "On magnetic metals in our tests, it missed measured formation enthalpies by 0.08 eV per atom and volumes by 2% on average. Its competing phases and elements may have used any of our builds. Put on one zero, their energies agreed within 0.13 meV per atom in nine of ten, but about one magnetic run in fifty ended in another state."}, "notes": ["A learned potential took the relaxation's first steps, and DFT finished it. No distortion of lower symmetry was looked for, except any that an order of spins or orbitals brings, so the crystal may be unstable against one.", "The hull is built from a list of measured and predicted phases of these elements, in the same method. Most of those were relaxed by a learned potential and then loosely by DFT, which in a few left the potential's cell as it was.", "In our tests the cohesive energies of 22 transition metals missed by 0.4 eV per atom on average, and a compound carries its elements' errors in proportion.", "The states at the Fermi level are averaged over about 0.1 eV.", "The formation energy is relative to hcp Y (ferromagnetic in r²SCAN, unlike the real metal; the moments lower that metal by about 40 meV per Y atom), ferromagnetic fcc Ni and fcc Rh.", "The calculation leaves out spin–orbit coupling, which is strong on Rh, and can change or remove the moments, and with them the order and any gap.", "r²SCAN can give a metal moments that are too large, or that the real one lacks, and can choose the wrong order."], "values": {"formation_energy_eV_per_atom": -0.232, "energy_above_hull_meV_per_atom": 108, "cohesive_energy_eV_per_atom": 4.93, "band_gap_eV": 0.0, "states_at_fermi_level_per_eV_per_atom": 1.07, "unenhanced_sommerfeld_coefficient_mJ_per_K2_per_mol_of_atoms": 2.51, "density_g_per_cm3": 8.81, "volume_Å3_per_atom": 13.4, "magnetic_order": "ferromagnetic", "kind_of_order_is_decided_in_this_method": true, "net_moment_μB_per_formula_unit": 2.73, "dimensions_of_bonding": 3, "is_polar": false, "nearest_neighbours_Å": {"Ni–Ni": 2.39, "Ni–Rh": 2.84, "Y–Ni": 2.84}, "neighbours": {"Y": "12 Ni at 2.84 Å and 4 Rh at 2.97 Å", "Ni": "6 Ni (3 at 2.39 and 3 at 2.46 Å), 3 Rh at 2.84 Å and 3 Y at 2.84 Å [icosahedron]", "Rh": "12 Ni at 2.84 Å and 4 Y at 2.97 Å"}, "lowest_mixture_of_other_formulas": [{"formula": "YNi5", "space_group": "P6/mmm", "share_of_atoms": 0.5, "formation_energy_eV_per_atom": -0.292, "structure_is_from": "the Materials Project"}, {"formula": "YRh2", "space_group": "Fd-3m", "share_of_atoms": 0.25, "formation_energy_eV_per_atom": -0.774, "structure_is_from": "the Materials Project"}, {"formula": "Ni", "share_of_atoms": 0.25}], "energy_above_that_mixture_meV_per_atom": 108}, "structure": {"cell": {"a": 6.851}, "sites": [["Y", "4a", 0, 0, 0], ["Ni", "16e", 0.6232, 0.6232, 0.6232], ["Rh", "4c", 0.25, 0.25, 0.25]], "relaxed_in": "r²SCAN", "before_relaxation": {"source": "a calculated one from the Alexandria database", "space_group": "F-43m", "cell": {"a": 6.914}, "sites": [["Y", "4a", 0, 0, 0], ["Ni", "16e", 0.6239, 0.6239, 0.6239], ["Rh", "4c", 0.25, 0.25, 0.25]]}}, "notes_on_the_results": {"notes": ["Another structure of this formula, one built by analogy with a form of LaNi₄Rh, in space group Cmmm, lies 98 meV per atom below the crystal. That structure has a formation energy of −0.330 eV per atom and 13.9 Å³ per atom, and is listed with 6 atoms in its primitive cell. On its own mesh of k-points, that structure's gap is zero in r²SCAN."]}, "run_times": {"relaxation_and_ground_state": ["The learned potential PET-OMat, first guess at the structure, which DFT may not use (6 atoms): 9 s on 4 vCPUs (AMD EPYC).", "r²SCAN single point, 11 runs: from 6 s (6 atoms, 8×8×8 k-mesh, light settings) to 1.8 min (12 atoms, 256 k-points, spin-polarised, light settings) on 4 vCPUs (Intel Xeon), summing to 6.4 min.", "r²SCAN single point (12 atoms, 500 k-points, spin-polarised): 24 s on 16 vCPUs (Intel Xeon).", "r²SCAN relaxation (6 atoms, 8×8×8 k-mesh, spin-polarised, 4 steps): 23 s on 4 vCPUs (Intel Xeon).", "r²SCAN relaxation (12 atoms, 256 k-points, spin-polarised, 5 steps): 20 s on 16 vCPUs (Intel Xeon).", "r²SCAN single point, 2 runs (12 atoms, 256 k-points, spin-polarised, light settings): 73 s to 1.9 min each on 16 vCPUs (Intel Xeon).", "r²SCAN single point with band energies (6 atoms, 10×10×10 k-mesh, bands at 108 k-points, spin-polarised): 38 s on 4 vCPUs (Intel Xeon).", "Together these used 92 vCPU-minutes."]}}